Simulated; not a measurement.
{"formula": "TiIrZn2", "space_group": "P2_1/m", "property": "electric field gradients and quadrupole couplings", "method": {"name": "r²SCAN", "program": "dft", "known_error": "These runs use's own PAW data, which differ from the ground state's."}, "notes": ["The gradients are for atoms at rest. Vzz is the tensor's principal value of largest size. A coupling is the size of eQVzz/h, for the isotope's tabulated quadrupole moment Q (Stone, IAEA, INDC(NDS)-0833, 2021). A site's number counts its element's sites in the structure's order.", "Spin–orbit coupling is left out, which can move the gradients at and beside Ir. In our tests it moved some heavy elements' by next to nothing, and Bi's in Bi₂Se₃ by over half."], "caution": "Some of these results are doubtful; see the notes after them.", "structure": {"cell": {"a": 5.335, "b": 4.253, "c": 5.425, "beta": 111.27}, "sites": [["Ti", "2e", 0.1296, 0.25, 0.3646], ["Ir", "2e", 0.6479, 0.25, 0.3754], ["Zn", "2e", 0.1984, 0.25, 0.8806], ["Zn", "2e", 0.6788, 0.25, 0.8644]], "relaxed_in": "r²SCAN", "starting_structure": "a calculated one from the Alexandria database"}, "values": {"sites": {"Ti": {"Vzz_1e21_V_per_m2": 3.2, "asymmetry": 0.91, "isotope": "49Ti", "quadrupole_coupling_size_MHz": 19.1, "highest_NQR_line_MHz": 3.74}, "Ir": {"Vzz_1e21_V_per_m2": -10.0, "asymmetry": 0.24, "Vzz_axis": "at 39° to its shortest bond (to Ti)", "isotope": "191Ir", "quadrupole_coupling_size_MHz": 198, "highest_NQR_line_MHz": 100}, "Zn1": {"Vzz_1e21_V_per_m2": 3.5, "asymmetry": 0.42, "isotope": "67Zn", "quadrupole_coupling_size_MHz": 10.3, "highest_NQR_line_MHz": 3.0}, "Zn2": {"Vzz_1e21_V_per_m2": 3.5, "asymmetry": 0.96, "isotope": "67Zn", "quadrupole_coupling_size_MHz": 10.3, "highest_NQR_line_MHz": 2.74}}}, "ground_state": {"method": "r²SCAN", "program": "dft", "energy_above_hull_meV_per_atom": 40, "magnetic_order": "none"}, "notes_on_the_results": {"notes": ["By Löwdin's projections in the DFT code, Ir's d orbitals hold 8.22 electrons, and dxy + dx²−y² − (dxz + dyz)/2 − dz² is 0.00, with z along the axis of Vzz. These counts move charge from anions to cations, so they compare only between sites with like neighbours, and to about 0.03 electron. A positive imbalance makes Vzz more positive, but uneven p orbitals, which aren't counted, often outweigh it.", "The gradient at Ir is less sure than the known error says.", "At Ti, Zn1 and Zn2, a coarser mesh of k-points may change the gradient by up to a quarter, or by 0.04 × 10²¹ V/m² where it is small.", "Where the asymmetry is near 1, Vzz's sign and axis say little.", "The remaining notes are on the crystal's structure and ground state.", "Another structure of this formula, one from Alexandria in space group Pmmn, lies 35 meV per atom below the crystal."]}, "run_times": {"this_property": ["r²SCAN single point with electric field gradients (8 atoms, 3,600 k-points): 2.5 min on 16 vCPUs (Intel Xeon).", "r²SCAN single point with electric field gradients on a coarser k-mesh as a check (8 atoms, 1,680 k-points): 1.7 min on 4 vCPUs (Intel Xeon).", "r²SCAN single point (8 atoms, 756 k-points): 26 s on 16 vCPUs (Intel Xeon).", "Together these used 54 vCPU-minutes."]}}